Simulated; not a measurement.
{"formula": "InTa4Se8", "space_group": "F-43m", "property": "magnetic ground state among collinear orders", "method": {"name": "r²SCAN", "program": "dft", "known_error": "On metals with no moment on V to Ni or in an f shell in our tests, it told rightly whether a magnet has a net moment or is an antiferromagnet in 4 of 7, gave moments to 7 of 18 that have no magnetic order, and made weak magnets' moments several times too large. Its competing phases and elements may have used any of our builds. Put on one zero, their energies agreed within 0.13 meV per atom in nine of ten, but about one magnetic run in fifty ended in another state."}, "notes": ["The moments are spins alone, and a site's is that within a sphere whose radius is about 0.4 of its atom's shortest bond.", "The values with spin–orbit coupling rest on a further run, with no atom moved and the spins started along c. All the others leave it out.", "The polarisation is averaged over about 0.1 eV."], "caution": "Some of these results are doubtful; see the notes after them.", "values": {"magnetic_order": "ferromagnetic", "kind_of_order_is_decided_in_this_method": false, "net_moment_μB_per_formula_unit": 0.62, "magnetisation_T": 0.024, "site_moments_μB": {"Ta": 0.09}, "spin_polarisation_at_fermi_level_percent": 30, "with_spin_orbit": {"net_spin_moment_μB_per_formula_unit": 0.0}, "without_it_on_the_same_k_points": {"net_spin_moment_μB_per_formula_unit": 0.72}, "list_of_orders": [{"order": "parallel spins", "energy_meV_per_magnetic_atom": -1.6}, {"order": "no moments", "energy_meV_per_magnetic_atom": 0}]}, "structure": {"cell": {"a": 10.579}, "sites": [["In", "4a", 0, 0, 0], ["Ta", "16e", 0.3984, 0.3984, 0.3984], ["Se", "16e", 0.1399, 0.1399, 0.1399], ["Se", "16e", 0.6336, 0.6336, 0.6336]], "relaxed_in": "r²SCAN", "starting_structure": "a calculated one from the Alexandria database"}, "ground_state": {"method": "r²SCAN", "program": "dft", "energy_above_hull_meV_per_atom": 22}, "notes_on_the_results": {"notes": ["By their coarse meshes of k-points, the list's energies can be several meV off.", "The crystal lies 22 meV per atom above another structure of this formula, one built by analogy with a form of CrTa₄Se₈, in space group P6_3/mmc.", "The magnetic order is undecided, since the lowest states are too close to rank with confidence. One of them has no moments, and the values are for another. DFT often gives a metal weak moments that the real one lacks, so this one's may not be real.", "This is the lowest state found from seven collinear starts. The list's distances and energies, per Ta, are from rougher runs with fewer k-points, on the structure relaxed from parallel spins. With the full k-points, and relaxed only where that promised a gain, the best other state lies 0.9 meV per Ta higher.", "The ground state's Fermi level lies about 0.3 eV above a gap of about 0.4 eV, with 1 electron between them for every 13 atoms. It isn't a half-metal: the minority spin has a gap of 0.52 eV, but the Fermi level lies 0.12 eV above it.", "Its states at the Fermi level have no value with spin–orbit coupling, since the ground state and the further runs with it and without it don't all have the same net moment, which may or may not be the coupling's doing.", "The moments vanish in a run with spin–orbit coupling, so the magnetic order that is given may exist only without it."]}}